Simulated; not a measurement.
{"formula": "Ba2CaSnTe4", "space_group": "P2/m", "property": "Seebeck coefficient against doping and temperature", "of": {"carriers": "holes"}, "method": {"name": "Boltzmann equation at a constant relaxation time, on HSE06's bands with spin–orbit coupling, as our own script fitted them to its levels and r²SCAN's", "program": "The DFT code and BoltzTraP2 26.3.1", "known_error": "In our only tests with gaps over 1 eV in r²SCAN, on three oxides and TiCoSb, whose gaps reach 2.2 eV, it fell short of all 14 measured coefficients, typically by a third."}, "notes": ["BoltzTraP2 interpolated the bands from 499 k-points that symmetry leaves distinct, and misses further points near the edges by about 2 meV.", "Each mass is that of one parabolic band with as many holes and the same conductivity or Seebeck coefficient.", "The values without an axis are for grains of all orientations side by side. In so low a symmetry the axes are the conductivity's principal ones, which are found anew at each doping and temperature.", "While one sign of carrier conducts, the coefficient depends on how the relaxation time changes with energy, and not on its length. The second set of values has scattering in proportion to the density of states, which in doped crystals missed measurements by more, nearly always falling short, and sometimes had the wrong sign.", "The highest power factor is sought among the dopings of 10¹⁷ to 10²¹ per cm³ that give the coefficient the carriers' own sign, and leave the Fermi level within 0.5 eV of the gap.", "Doping only moves the Fermi level in the static crystal's bands, which is crude at 10²¹ per cm³. Phonon drag and polarons are left out, and whether the crystal can be so doped or so heated isn't calculated.", "The remaining notes are on the crystal's structure and ground state.", "The gap in r²SCAN+rVV10 is typically 20 to 30% too narrow, by our tests."], "values": {"net_doping_per_cm3": [1e+18, 1e+19, 1e+20, 1e+21], "seebeck_coefficient_microvolt_per_K": {"300 K": [506, 319, 195, 85], "600 K": [682, 485, 296, 121], "900 K": [732, 534, 337, 144]}, "seebeck_coefficient_with_scattering_by_density_of_states_microvolt_per_K": {"300 K": [380, 190, 39, 20], "600 K": [533, 336, 153, 48], "900 K": [626, 428, 237, 98]}, "seebeck_coefficient_by_axis_microvolt_per_K": {"best conducting": {"300 K": [497, 310, 184, 85], "600 K": [676, 478, 296, 117], "900 K": [730, 532, 333, 137]}, "second": {"300 K": [509, 323, 201, 85], "600 K": [683, 486, 291, 122], "900 K": [728, 530, 336, 145]}, "third": {"300 K": [519, 333, 205, 87], "600 K": [692, 494, 304, 128], "900 K": [742, 543, 346, 154]}}, "conductivity_over_relaxation_time_1e18_per_ohm_m_s": {"300 K": [0.035, 0.34, 2.8, 21], "600 K": [0.022, 0.22, 2.0, 16], "900 K": [0.016, 0.16, 1.5, 13]}, "conductivity_over_relaxation_time_by_axis_1e18_per_ohm_m_s": {"best conducting": {"300 K": [0.045, 0.44, 3.5, 26], "600 K": [0.026, 0.26, 2.5, 19], "900 K": [0.019, 0.19, 1.8, 15]}, "second": {"300 K": [0.04, 0.39, 3.3, 24], "600 K": [0.026, 0.26, 2.4, 18], "900 K": [0.019, 0.19, 1.8, 15]}, "third": {"300 K": [0.019, 0.19, 1.7, 13], "600 K": [0.013, 0.13, 1.2, 10], "900 K": [0.0099, 0.099, 0.97, 8.2]}}, "fermi_level_below_the_valence_band_top_eV": {"300 K": [-0.07, -0.01, 0.06, 0.17], "600 K": [-0.25, -0.13, -0.01, 0.14], "900 K": [-0.46, -0.28, -0.1, 0.11]}, "conductivity_mass_in_electron_masses": {"300 K": [0.81, 0.84, 0.99, 1.4], "600 K": [1.3, 1.3, 1.4, 1.8], "900 K": [1.8, 1.8, 1.8, 2.2]}, "seebeck_mass_in_electron_masses": {"300 K": [1.1, 1.2, 2.0, 3.0], "600 K": [2.1, 2.2, 2.3, 2.3], "900 K": [2.1, 2.1, 2.1, 1.9]}, "highest_power_factor_over_relaxation_time_1e10_W_per_m_K2_s": {"300 K": 19, "600 K": 27, "900 K": 29}, "doping_at_that_power_factor_per_cm3": {"300 K": 5e+20, "600 K": 5e+20, "900 K": 6e+20}, "seebeck_coefficient_at_that_power_factor_microvolt_per_K": {"300 K": 127, "600 K": 175, "900 K": 189}, "gap_of_these_bands_eV": 1.96}, "structure": {"cell": {"a": 8.196, "b": 4.719, "c": 8.21, "beta": 109.31}, "sites": [["Ba", "1a", 0, 0, 0], ["Ba", "1f", 0, 0.5, 0.5], ["Ca", "1e", 0.5, 0.5, 0], ["Sn", "1g", 0.5, 0, 0.5], ["Te", "2m", 0.2755, 0, 0.7593], ["Te", "2n", 0.2747, 0.5, 0.2568]], "relaxed_in": "r²SCAN+rVV10", "starting_structure": "a calculated one from the Alexandria database"}, "ground_state": {"method": "r²SCAN+rVV10", "program": "dft", "energy_above_hull_meV_per_atom": 48, "magnetic_order": "none"}, "notes_on_the_results": {"notes": ["The bands are r²SCAN's, corrected by a fit to HSE06's own levels at 44 k-points. Near the edges the fit misses a point that is left out of it by about 2 meV, on average.", "The bands have a gap of 1.96 eV, against a gap of 1.66 eV in r²SCAN with spin–orbit coupling.", "Within 0.3 eV of their top, the valence bands have maxima at the zone-boundary point k = (0, 0, 0.5) (one valley), at the zone-boundary point k = (0.5, 0.5, 0) (one valley, 0.10 eV lower), at a point near k = (0.23, 0.21, −0.23) (4 valleys, 0.11 eV lower), at the zone-boundary point k = (0.5, 0, 0) (one valley, 0.12 eV lower) and further off at other points. Here k is in the reciprocal axes of the conventional cell. Valleys with a barrier of under 15 meV between them count as one."]}, "run_times": {"this_property": ["r²SCAN single point, 2 runs (8 atoms): 11 s (32 k-points) and 21 s (120 k-points) on 4 vCPUs (AMD EPYC).", "r²SCAN single point with band energies, 2 runs (8 atoms, 32 k-points): 20 s (bands at 57 k-points) and 28 s (bands at 89 k-points) on 4 vCPUs (AMD EPYC).", "r²SCAN+SOC single point with band energies, 8 runs (8 atoms, 32 k-points): from 9 s (bands at 8 k-points) to 72 s (bands at 122 k-points) on 16 vCPUs, summing to 4.4 min.", "Gaussian-process model of a hybrid's correction to the bands, 3 runs: 1 to 2 s each on 4 vCPUs (AMD EPYC), summing to 5 s.", "HSE06+SOC single point with band energies, 2 runs (8 atoms, 12 k-points, light settings): 2.5 min (bands at 16 k-points) and 3.4 min (bands at 20 k-points) on 16 vCPUs (Intel Xeon).", "BoltzTraP2, band interpolation and Boltzmann transport (8 atoms, 9 bands, 499 irreducible k-points): 5 s on 4 vCPUs (AMD EPYC).", "BoltzTraP2, band interpolation and search for valleys (8 atoms, 9 bands, 499 irreducible k-points): 3 s on 4 vCPUs (AMD EPYC).", "Together these used 2.8 vCPU-hours."]}}